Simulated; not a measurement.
{"what": "the N 1s, Al 2p and Ga 2p XPS lines at a defect", "defect": "interstitial H", "place": "5.0 Å into the Al₀.₂₅Ga₀.₇₅N from interface 2, the N face, (000-1), of Al₀.₂₅Ga₀.₇₅N under Al₂O₃", "stack": "Al₂O₃ on Al₀.₂₅Ga₀.₇₅N(0001)", "series": ["XPS lines: interstitial H in a stack of Al₂O₃ on Al₀.₂₅Ga₀.₇₅N(0001), by its depth at interface 1, the Ga face, (0001), of Al₀.₂₅Ga₀.₇₅N under Al₂O₃"], "model": "The clean cell has 285 atoms and is 11.5 × 11.5 Å in the plane. It repeats 13 Å of Al₀.₂₅Ga₀.₇₅N and 11 Å of amorphous Al₂O₃, with no vacuum. The cell is a periodic stack of 13 Å of Al₀.₂₅Ga₀.₇₅N(0001), at GaN's r²SCAN lattice in the plane, and 11 Å of amorphous Al₂O₃, of about 3.2 g/cm³. The alloy's Al atoms lie at random, while its band edges are those of an ordered crystal. The channel's two faces have 12 N–Al, 10 Ga–O, 4 Al–O, 3 N–H and 1 Ga–H bonds. The film has just enough oxygen to close every shell. The learned potentials NEP89 and PET-MAD melted the film and cooled it over about 110 ps, with restraints that kept the faces' chosen bonds, the layers and a small dipole, and hindered its crystallising. It was chosen from several such quenches for a clean gap and a weak field in the channel, in r²SCAN, as Al₂O₃ on GaN(0001), whose elements were then changed. r²SCAN made and undid 24 defects in it, to let it settle, and relaxed its atoms and its period. A real interface has many local structures, and this is only one model. The disorder of so small a cell leaves a built-in field of about 0.6 V/nm in the film, in HSE06, which shifts its levels with depth. The Al₂O₃ has partly ordered, following the crystal, with its O in five planes, so it is no true glass, though its band edges are taken as the glass's.", "method": "XPS binding energies by ΔSCF in VASP 6.6.1, with plane waves to 420 eV and PAW potentials, in the screened hybrid HSE06, the meta-GGA r²SCAN and the GGA PBEsol, each self-consistent. A binding energy is the total energy with one core electron taken from one atom, less the ground state's, with the atoms held. The valence electrons relax about the hole. The hole is spherical and has no spin, and the other core electrons are frozen, so there are no multiplets, spin–orbit splittings, satellites or widths. The structures were relaxed beforehand in our DFT code's HSE06. The runs have the one k-point (¼, ¼, ¼). The electron leaves the cell, and the hole's periodic images are removed by this study's own solution of Komsa and Pasquarello's model, with the layers' calculated optical permittivities. That leaves a lone hole at its nearest interface, with the thick layer on each side going on for ever, and with any layer of under 8.5 Å between them as it is. No layer has free carriers. The defect has the lowest form that a search found near its site, from starts that were built by rule or proposed by learned potentials. It's named as it was built, and its bonds show what it became. Only a few of the added and near atoms have a hole. Most near ones were picked for a bond to an added atom or for the largest change of their potential in our DFT code, so they aren't typical. Each charge has the spin that a search for lower electronic states found in our DFT code, and keeps it with the hole. Of the charges that stayed at the defect, those given are up to three that HSE06 has lowest as the Fermi level crosses the gap of Al₀.₂₅Ga₀.₇₅N, with the one at its top, and the neutral one of a bare O vacancy. None under −4 was tried, and those over +4 only for some impurities and added protons. The defect's own images are removed by that model too, with static permittivities, and its cell is lined up with the clean stack at the far atoms. The PAW files are Al_GW, Ga_d, H, N and O. VASP's warning from BRMIX comes once, as a charged cell's run starts from neutral atoms' densities, and is harmless there. Where mixing didn't settle, a run went on by direct minimisation, and any error from FEXCP is that first try's.", "known_errors": "Against measurements, this study's HSE06 values (r²SCAN's at metals) were off on average by 0.32 eV (28.4%) in 55 shifts of atoms at interfaces or defects (with the right sign in 50 of the 51 of 0.3 eV or more), 0.33 eV (12.1%) in 16 shifts between layers (with the right sign in 16 of the 16 of 0.3 eV or more) and 0.42 eV (42% of a typical shift of 1 eV) in 38 lines counted from another element's or from a metal's Fermi level. Our marks are 25% with nine right signs in ten for each of the first two groups, and 0.5 eV for the third. By those, the first misses. Without GeO₂'s values, whose miss led us to change Ge's PAW file, the first group was 0.29 eV (26.6%) off, and the first misses. 49 more measured values have no calculated one. A measured peak's assignment to a bonding is itself often inferred, and some were measured on another shell, as Ga's and Ge's 3d. Of the shifts in the first two groups, Ga's 6 were 0.39 eV (55%) off, too small. As a test of the frozen core, HSE06's shifts between gas molecules were set against all-electron ΔSCF in PySCF: N 1s was, on average over 5 shifts, 0.07 eV (2%) off; Al 2p was, on average over 2 shifts, 0.15 eV (12%) off; Ga 2p was, on average over 2 shifts, 0.08 eV (5%) too large. In r²SCAN, a cell of twice the area moved six shifts in three clean stacks by up to 0.04 eV (4% of a shift of 1 eV), and a 4 × 4 mesh of k-points by up to 0.01. A shift between two layers includes this model's interface dipole. Its error can only be judged from the band offsets, which have the functional's own error too. In our DFT code's HSE06 its barrier for holes from Al₀.₂₅Ga₀.₇₅N into amorphous Al₂O₃, at its (0001) face, is 0.77 eV (77%) under the median of 2 laboratories' measurements. Over this study's defects the size checks average 0.02, 0.03 and 0.07 eV at charges 0, ±1 and ±2 (about 9, 3 and 6% of the initial-state changes), though far-reaching forms have none. At ±3 and ±4, where few have one, the correction for the defect's images averages 0.4 eV (25%). No higher charge has one, so those are the least sure. ", "conventions": "A shift is positive where the binding energy is higher, and counts from a layer's mean line in the clean stack: N 1s, Al 2p and Ga 2p from that of the Al₀.₂₅Ga₀.₇₅N. A mean line is that of the layer's regular inner atoms, with their mean initial state and the mean screening of up to three of them. A shift's initial-state part is that of the core's Kohn–Sham level in the ground state, and its final-state part is the rest, which comes from how the hole is screened. Each binding energy is calculated as a difference from the same line in a gas, and put on an absolute scale by the measured N 1s at 405.56 eV in NH₃ (as given in Huang, J. Chem. Theory Comput., 20, 7990, 2024) and Al 2p at 79.33 eV in Al(C₅H₇O₂)₃ (as given in Schaaf, Lawrence Berkeley Laboratory preprint LBL-4176, 1975, on an old scale that is probably about 0.2 eV low). A shift uses no measured value. The valence edge of Al₀.₂₅Ga₀.₇₅N is its bulk's, at the layer's middle in the clean stack, in each functional's own bands, and a crystal's includes spin–orbit coupling. Its distance from this cell's last filled level is our DFT code's, with r²SCAN's for PBEsol. A measurement from the Fermi level is higher by that level's height over the edge. An IAO charge is an atom's charge in our DFT code's intrinsic atomic orbitals, in HSE06, without the hole. Atoms keep their numbers in the clean stack. A depth counts from the plane that divides two layers, which an interface's own atoms can lie on either side of. Interface 1 is the Ga face, (0001), of Al₀.₂₅Ga₀.₇₅N under Al₂O₃. Interface 2 is the N face, (000-1), of Al₀.₂₅Ga₀.₇₅N under Al₂O₃. Added atoms follow the last. A change is an atom's binding energy with the defect, less its own in the clean stack. Places in Å count from the defect's centre, with z across the layers. A size check is what a cell of twice the area, relaxed again, would add to a line's initial-state part, going by the potential at that atom in our DFT code's HSE06. The values don't include it.", "mean_lines_of_the_clean_stack": [{"line": "Al 2p", "layer": "Al₀.₂₅Ga₀.₇₅N", "inner_atoms": 11, "of_which_a_hole_counts_in_the_mean": 1, "shift_eV": "the zero", "Al 2p binding energy from the valence edge of Al₀.₂₅Ga₀.₇₅N, eV": {"HSE06": 71.44, "r²SCAN": 71.99, "PBEsol": 72.3}, "standard_deviation_of_their_initial_state_shifts_in_PBEsol_eV": 0.08, "slope_of_the_layer's_initial_state_shifts_along_z_in_PBEsol_eV_per_nm": -0.04, "part of the line that is screening by the other layers, in the continuum model, eV": 0.04}, {"line": "Ga 2p", "layer": "Al₀.₂₅Ga₀.₇₅N", "inner_atoms": 34, "of_which_a_hole_counts_in_the_mean": 1, "shift_eV": "the zero", "Ga 2p binding energy from the valence edge of Al₀.₂₅Ga₀.₇₅N, less that of gaseous GaCl₃ from the vacuum, eV": {"HSE06": -11.24, "r²SCAN": -10.66, "PBEsol": -10.32}, "standard_deviation_of_their_initial_state_shifts_in_PBEsol_eV": 0.05, "slope_of_the_layer's_initial_state_shifts_along_z_in_PBEsol_eV_per_nm": -0.04, "part of the line that is screening by the other layers, in the continuum model, eV": 0.03}, {"line": "N 1s", "layer": "Al₀.₂₅Ga₀.₇₅N", "inner_atoms": 45, "of_which_a_hole_counts_in_the_mean": 1, "shift_eV": "the zero", "N 1s binding energy from the valence edge of Al₀.₂₅Ga₀.₇₅N, eV": {"HSE06": 395.01, "r²SCAN": 395.47, "PBEsol": 395.94}, "standard_deviation_of_their_initial_state_shifts_in_PBEsol_eV": 0.15, "slope_of_the_layer's_initial_state_shifts_along_z_in_PBEsol_eV_per_nm": -0.04, "part of the line that is screening by the other layers, in the continuum model, eV": 0.03}, {"line": "Al 2p", "layer": "amorphous Al₂O₃", "inner_atoms": 27, "of_which_a_hole_counts_in_the_mean": 3, "shift_eV": {"HSE06": 1.28, "r²SCAN": 1.3, "PBEsol": 1.19}, "Al 2p binding energy from the valence edge of Al₀.₂₅Ga₀.₇₅N, eV": {"HSE06": 72.72, "r²SCAN": 73.29, "PBEsol": 73.49}, "standard_deviation_of_their_initial_state_shifts_in_PBEsol_eV": 0.39, "slope_of_the_layer's_initial_state_shifts_along_z_in_PBEsol_eV_per_nm": 0.51, "part of the line that is screening by the other layers, in the continuum model, eV": -0.08}], "the_same_atoms_in_the_clean_stack": [{"atom": "N61", "place": "6.1 Å into the Al₀.₂₅Ga₀.₇₅N from interface 2", "bonds_angstrom": {"Al88": 1.893, "Ga77": 1.95, "Ga76": 1.957, "Ga46": 1.959}, "iao_charge": -0.91, "N 1s shift, eV": {"HSE06": 0.01, "r²SCAN": 0.02, "PBEsol": 0.02}, "parts_of_PBEsol's_shift_eV": {"initial_state": 0.01, "final_state": 0.01}}, {"atom": "Al47", "place": "4.1 Å into the Al₀.₂₅Ga₀.₇₅N from interface 2", "bonds_angstrom": {"N38": 1.892, "N32": 1.897, "N35": 1.907, "N62": 1.919}, "iao_charge": 1.07, "Al 2p shift, eV": {"HSE06": 0.04, "r²SCAN": 0.04, "PBEsol": 0.04}, "parts_of_PBEsol's_shift_eV": {"initial_state": 0.01, "final_state": 0.03}}, {"atom": "Ga46", "place": "4.2 Å into the Al₀.₂₅Ga₀.₇₅N from interface 2", "bonds_angstrom": {"N31": 1.949, "N43": 1.95, "N61": 1.959, "N32": 1.961}, "iao_charge": 0.85, "Ga 2p shift, eV": {"HSE06": 0.06, "r²SCAN": 0.05, "PBEsol": 0.05}, "parts_of_PBEsol's_shift_eV": {"initial_state": 0.04, "final_state": 0.01}}], "with_the_defect": [{"charge": "+1", "net_spin_moment_mu_B": 0, "Fermi levels at which our DFT code's HSE06 has it lowest of the charges that stayed at the defect, in eV over the valence edge of Al₀.₂₅Ga₀.₇₅N where that layer comes nearest, in a gap of 3.71 eV": [0.0, 2.9], "place": "5.4 Å into the Al₀.₂₅Ga₀.₇₅N from interface 2", "new_bonds_angstrom": {"Ga46–H286": 1.91, "N61–H286": 1.01}, "broken_bonds_angstrom": {"Ga46–N61": 2.87}, "atoms_with_a_hole": [{"atom": "N61", "which": "bonded to the added H", "place": "6.4 Å into the Al₀.₂₅Ga₀.₇₅N from interface 2", "bonds_angstrom": {"H286": 1.008, "Al88": 1.903, "Ga77": 1.968, "Ga76": 1.97}, "iao_charge": -0.84, "N 1s shift, eV": {"HSE06": 1.39, "r²SCAN": 1.38, "PBEsol": 1.22}, "parts_of_PBEsol's_shift_eV": {"initial_state": 0.84, "final_state": 0.38}, "change_eV": {"HSE06": 1.38, "r²SCAN": 1.37, "PBEsol": 1.2}, "parts_of_PBEsol's_change_eV": {"initial_state": 0.83, "final_state": 0.37}, "size_check_eV": 0.02}, {"atom": "Al47", "which": "3.7 Å from the defect's centre", "place": "4.1 Å into the Al₀.₂₅Ga₀.₇₅N from interface 2", "bonds_angstrom": {"N38": 1.887, "N35": 1.901, "N32": 1.908, "N62": 1.918}, "iao_charge": 1.08, "Al 2p shift, eV": {"HSE06": 0.45, "r²SCAN": 0.44, "PBEsol": 0.42}, "parts_of_PBEsol's_shift_eV": {"initial_state": 0.39, "final_state": 0.03}, "change_eV": {"HSE06": 0.41, "r²SCAN": 0.4, "PBEsol": 0.38}, "parts_of_PBEsol's_change_eV": {"initial_state": 0.38, "final_state": 0.0}, "size_check_eV": 0.04}, {"atom": "Ga46", "which": "bonded to the added H", "place": "3.5 Å into the Al₀.₂₅Ga₀.₇₅N from interface 2", "bonds_angstrom": {"N32": 1.869, "N43": 1.881, "N31": 1.887, "H286": 1.914}, "iao_charge": 0.88, "Ga 2p shift, eV": {"HSE06": 1.41, "r²SCAN": 1.37, "PBEsol": 1.29}, "parts_of_PBEsol's_shift_eV": {"initial_state": 1.37, "final_state": -0.08}, "change_eV": {"HSE06": 1.35, "r²SCAN": 1.32, "PBEsol": 1.23}, "parts_of_PBEsol's_change_eV": {"initial_state": 1.33, "final_state": -0.1}, "size_check_eV": 0.03}], "near_atoms_angstrom": {"H286": [0.0, 0.0, 0.0], "N61": [0.21, 0.08, 0.98], "Ga46": [0.34, 0.09, -1.88], "Al88": [-1.1, 1.38, 1.46], "Ga76": [-0.18, -1.79, 1.47], "Ga77": [2.07, 0.58, 1.39], "N31": [-0.15, -1.74, -1.88], "N43": [-1.04, 1.36, -1.92], "N32": [2.15, 0.56, -1.96], "N70": [-2.76, 0.85, 0.73], "N75": [-1.93, -2.26, 0.76], "Ga60": [-1.94, -2.2, -1.19], "Ga55": [-2.81, 0.85, -1.23], "N73": [-0.62, 3.08, 0.76], "N65": [1.19, -2.97, 0.76], "Ga58": [-0.59, 3.13, -1.2], "Ga50": [1.2, -2.98, -1.18], "Al47": [3.39, -0.7, -1.26]}, "PBEsol's initial-state changes of the near atoms' lines, with no hole, eV": {"N61 1s": 0.83, "Ga46 2p": 1.33, "Al88 2p": 0.36, "Ga76 2p": 0.4, "Ga77 2p": 0.43, "N31 1s": 0.68, "N43 1s": 0.69, "N32 1s": 0.65, "N70 1s": 0.35, "N75 1s": 0.37, "Ga60 2p": 0.4, "Ga55 2p": 0.4, "N73 1s": 0.34, "N65 1s": 0.36, "Ga58 2p": 0.38, "Ga50 2p": 0.38}}, {"charge": "−1", "net_spin_moment_mu_B": 0, "Fermi levels at which our DFT code's HSE06 has it lowest of the charges that stayed at the defect, in eV over the valence edge of Al₀.₂₅Ga₀.₇₅N where that layer comes nearest, in a gap of 3.71 eV": [2.9, 3.71], "place": "4.8 Å into the Al₀.₂₅Ga₀.₇₅N from interface 2", "new_bonds_angstrom": {"Al47–H286": 1.73, "Ga48–H286": 1.88, "Ga52–H286": 1.85}, "atoms_with_a_hole": [{"atom": "N61", "which": "3.9 Å from the defect's centre", "place": "6.1 Å into the Al₀.₂₅Ga₀.₇₅N from interface 2", "bonds_angstrom": {"Al88": 1.89, "Ga76": 1.954, "Ga77": 1.959, "Ga46": 1.973}, "iao_charge": -0.91, "N 1s shift, eV": {"HSE06": -0.3, "r²SCAN": -0.29, "PBEsol": -0.27}, "parts_of_PBEsol's_shift_eV": {"initial_state": -0.27, "final_state": 0.0}, "change_eV": {"HSE06": -0.31, "r²SCAN": -0.31, "PBEsol": -0.29}, "parts_of_PBEsol's_change_eV": {"initial_state": -0.28, "final_state": -0.01}, "size_check_eV": -0.01}, {"atom": "Al47", "which": "bonded to the added H", "place": "4.2 Å into the Al₀.₂₅Ga₀.₇₅N from interface 2", "bonds_angstrom": {"H286": 1.733, "N32": 1.931, "N35": 1.945, "N62": 1.966, "N38": 1.988}, "iao_charge": 1.01, "Al 2p shift, eV": {"HSE06": -0.63, "r²SCAN": -0.61, "PBEsol": -0.61}, "parts_of_PBEsol's_shift_eV": {"initial_state": -0.54, "final_state": -0.07}, "change_eV": {"HSE06": -0.66, "r²SCAN": -0.65, "PBEsol": -0.65}, "parts_of_PBEsol's_change_eV": {"initial_state": -0.55, "final_state": -0.1}, "size_check_eV": -0.01}, {"atom": "Ga46", "which": "3.7 Å from the defect's centre", "place": "4.1 Å into the Al₀.₂₅Ga₀.₇₅N from interface 2", "bonds_angstrom": {"N32": 1.92, "N31": 1.949, "N43": 1.95, "N61": 1.973}, "iao_charge": 0.85, "Ga 2p shift, eV": {"HSE06": -0.4, "r²SCAN": -0.4, "PBEsol": -0.38}, "parts_of_PBEsol's_shift_eV": {"initial_state": -0.38, "final_state": 0.0}, "change_eV": {"HSE06": -0.46, "r²SCAN": -0.45, "PBEsol": -0.43}, "parts_of_PBEsol's_change_eV": {"initial_state": -0.42, "final_state": -0.01}, "size_check_eV": -0.02}], "near_atoms_angstrom": {"H286": [0.0, 0.0, 0.0], "Al47": [-0.4, -1.56, -0.63], "Ga52": [1.65, 0.51, -0.66], "Ga48": [-1.26, 1.24, -0.64], "N62": [-0.49, -1.81, 1.32], "N67": [1.81, 0.57, 1.32], "N63": [-1.36, 1.35, 1.33], "N32": [-1.82, -0.5, -1.39], "N35": [1.36, -1.31, -1.43], "N36": [0.45, 1.91, -1.34], "Ga80": [1.29, -1.22, 1.89], "Ga77": [-1.77, -0.46, 1.93], "Ga81": [0.44, 1.84, 1.88], "Al51": [2.63, -2.47, -0.69], "N38": [-0.87, -3.39, -1.26], "Ga46": [-3.54, -0.96, -0.67], "Al20": [1.31, -1.2, -3.32], "N61": [-3.56, -0.93, 1.3]}, "PBEsol's initial-state changes of the near atoms' lines, with no hole, eV": {"Al47 2p": -0.55, "Ga52 2p": -0.66, "Ga48 2p": -0.65, "N62 1s": -0.56, "N67 1s": -0.49, "N63 1s": -0.46, "N32 1s": -0.72, "N35 1s": -0.79, "N36 1s": -0.68, "Ga80 2p": -0.34, "Ga77 2p": -0.35, "Ga81 2p": -0.33, "Al51 2p": -0.46, "N38 1s": -0.35, "Ga46 2p": -0.42, "Al20 2p": -0.43}}], "agreement_of_the_functionals_on_the_changes": {"margin": 0.1, "all methods": {"on_each_atom's_sign": {"agree": 6, "disagree": 0}, "on_each_pair's_order": {"agree": 14, "disagree": 0, "too_close_to_tell": 1}}, "r²SCAN against HSE06": {"on_each_atom's_sign": {"agree": 6, "disagree": 0}, "on_each_pair's_order": {"agree": 14, "disagree": 0, "too_close_to_tell": 1}, "mean_difference": -0.005, "mean_absolute_difference_as_percent_of_the_mean_size": 1.5, "mean_absolute_difference_in_changes_between_atoms_as_percent_of_their_mean_size": 1.7}, "PBEsol against HSE06": {"on_each_atom's_sign": {"agree": 6, "disagree": 0}, "on_each_pair's_order": {"agree": 14, "disagree": 0, "too_close_to_tell": 1}, "mean_difference": -0.045, "mean_absolute_difference_as_percent_of_the_mean_size": 8.5, "mean_absolute_difference_in_changes_between_atoms_as_percent_of_their_mean_size": 9.2}}, "median minutes for one hole on 32 CPUs, with each functional starting from the last one's orbitals": {"PBEsol": 5.4, "r²SCAN": 6.3, "HSE06": 38.0}, "run_times": ["single points of the ground state in VASP, in PBEsol, then r²SCAN, then HSE06, 3 runs (285 to 286 atoms): 2,915 to 3,351 s each on 32 vCPUs (AMD EPYC, Intel Xeon).", "single points with a core hole in VASP, in PBEsol, then r²SCAN, then HSE06, 15 runs (285 to 286 atoms): 2,008 to 20,908 s each on 32 vCPUs (AMD EPYC, Intel Xeon)."]}